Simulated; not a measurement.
{"formula": "BaGa(BO3)F2", "space_group": "P6_3/m", "property": "relaxed structure and formation energy", "method": {"name": "r²SCAN", "program": "dft", "known_error": "On oxides and halides in our tests, it missed measured formation enthalpies by 0.07 eV per atom and volumes by 1% on average. Its competing phases and elements may have used any of our builds. Put on one zero, their energies agreed within 0.13 meV per atom in nine of ten, but about one magnetic run in fifty ended in another state."}, "notes": ["A learned potential took the relaxation's first steps, and DFT finished it. No distortion of lower symmetry was looked for, except any that an order of spins or orbitals brings, so the crystal may be unstable against one.", "The hull is built from a list of measured and predicted phases of these elements, in the same method. Most of those were relaxed by a learned potential and then loosely by DFT, which in a few left the potential's cell as it was.", "Our list of phases has no other structure of this formula, so none was compared.", "The gap in r²SCAN is typically 20 to 30% too narrow, by our tests."], "structure": {"cell": {"a": 4.894, "c": 9.579}, "sites": [["Ba", "2b", 0, 0, 0], ["Ga", "2c", "1/3", "2/3", 0.25], ["B", "2d", "2/3", "1/3", 0.25], ["O", "6h", 0.3753, 0.0652, 0.25], ["F", "4f", "1/3", "2/3", 0.0457]], "relaxed_in": "r²SCAN", "before_relaxation": {"source": "a measured one from the Crystallography Open Database", "space_group": "P6_3/m", "cell": {"a": 4.907, "c": 9.62}, "sites": [["Ba", "2b", 0, 0, 0], ["Ga", "2c", "1/3", "2/3", 0.25], ["B", "2d", "2/3", "1/3", 0.25], ["O", "6h", 0.3775, 0.0661, 0.25], ["F", "4f", "1/3", "2/3", 0.0457]]}}, "values": {"formation_energy_eV_per_atom": -3.057, "energy_above_hull_meV_per_atom": 0, "cohesive_energy_eV_per_atom": 5.72, "band_gap_eV": 6.02, "gap_is_direct": false, "least_direct_gap_eV": 6.4, "density_g_per_cm3": 5.08, "volume_Å3_per_atom": 12.42, "magnetic_order": "none", "dimensions_of_bonding": 3, "is_polar": false, "nearest_neighbours_Å": {"B–O": 1.37, "Ga–O": 1.86, "Ga–F": 1.96, "Ba–F": 2.86}, "neighbours": {"Ba": "6 F at 2.86 Å and 6 O at 2.94 Å", "Ga": "3 O at 1.86 Å and 2 F at 1.96 Å", "B": "3 O at 1.37 Å", "O": "1 B at 1.37 Å, 1 Ga at 1.86 Å (B–O–Ga 121°) and 2 Ba at 2.94 Å", "F": "1 Ga at 1.96 Å and 3 Ba at 2.86 Å"}, "shortest_distances_of_other_pairs_Å": {"Ba–Ga": 3.7}, "lowest_mixture_of_other_formulas": [{"formula": "BaB2O3F2", "space_group": "P2_1", "share_of_atoms": 0.5, "formation_energy_eV_per_atom": -3.205, "structure_is_from": "our own calculations"}, {"formula": "Ga2O3", "space_group": "C2/m", "share_of_atoms": 0.312, "formation_energy_eV_per_atom": -2.087, "structure_is_from": "the Materials Project"}, {"formula": "BaF2", "space_group": "Fm-3m", "share_of_atoms": 0.188, "formation_energy_eV_per_atom": -4.183, "structure_is_from": "the Materials Project"}], "energy_above_that_mixture_meV_per_atom": -17}, "measured": ["Measured at an unlisted temperature: a = 4.907 Å and c = 9.620 Å (Park and Barbier, Journal of Solid State Chemistry, 2000; COD 1511439). The relaxed volume is 0.9% smaller. In the measured cell, the relaxed fractional coordinates put every atom within 0.01 Å of its measured place.", "Measured: volume 12.54 Å³/atom (diffraction)."], "notes_on_the_results": {"notes": ["Through its 6 O and 6 F, Ba shares faces with 2 Ba, edges with 6 Ba and 6 Ga, and corners with 6 B. Through its 3 O and 2 F, Ga shares edges with 6 Ba, and corners with 3 B. Through its 3 O, B shares corners with 6 Ba and 3 Ga.", "The formation energy is relative to bcc Ba, α-Ga, α-rhombohedral B, O₂ molecules and F₂ molecules.", "The relaxed crystal is itself among the listed phases, one from the Materials Project, and the Materials Project or the COD lists a sample in its space group.", "No moments survive from a start with parallel spins.", "The band gap is indirect, from H to Γ. The least direct gap lies at Γ."]}, "run_times": {"relaxation_and_ground_state": ["r²SCAN single point, 2 runs (16 atoms): 8 s (75 k-points, spin-polarised) and 8 s (256 k-points) on 4 vCPUs (AMD EPYC).", "r²SCAN relaxation (16 atoms, 75 k-points, 5 steps): 6 s on 4 vCPUs (AMD EPYC).", "r²SCAN single point with band energies (16 atoms, 75 k-points, bands at 69 k-points): 7 s on 16 vCPUs (AMD EPYC).", "r²SCAN single point with band energies (16 atoms, 75 k-points, bands at 18 k-points): 9 s on 4 vCPUs (AMD EPYC).", "Together these used 3.9 vCPU-minutes."]}}